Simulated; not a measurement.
{"formula": "MgAg5Ga", "space_group": "P4/mmm", "property": "electric field gradients and quadrupole couplings", "method": {"name": "r²SCAN", "program": "dft", "known_error": "In our tests on 74 crystals, 83 quadrupole couplings of various elements lay typically 10% from the measured ones, and within 25% four times in five, though small ones can be far off."}, "notes": ["The gradients are for atoms at rest. Vzz is the tensor's principal value of largest size. A coupling is the size of eQVzz/h, for the isotope's tabulated quadrupole moment Q (Stone, IAEA, INDC(NDS)-0833, 2021). A site's number counts its element's sites in the structure's order."], "caution": "Some of these results are doubtful; see the notes after them.", "values": {"sites": {"Mg": {"Vzz_1e21_V_per_m2": 0.29, "asymmetry": 0.0, "isotope": "25Mg", "quadrupole_coupling_size_MHz": 1.38, "highest_NQR_line_MHz": 0.414}, "Ag1": {"Vzz_1e21_V_per_m2": -1.43, "asymmetry": 0.0}, "Ag2": {"Vzz_1e21_V_per_m2": 4.6, "asymmetry": 0.38}, "Ga": {"Vzz_1e21_V_per_m2": 2.41, "asymmetry": 0.0, "Vzz_axis": "along c", "isotope": "69Ga", "quadrupole_coupling_size_MHz": 9.97, "highest_NQR_line_MHz": 4.98}}}, "structure": {"cell": {"a": 4.259, "c": 7.011}, "sites": [["Mg", "1a", 0, 0, 0], ["Ag", "1c", 0.5, 0.5, 0], ["Ag", "4i", 0, 0.5, 0.2809], ["Ga", "1d", 0.5, 0.5, 0.5]], "relaxed_in": "r²SCAN", "starting_structure": "a calculated one from the Alexandria database"}, "ground_state": {"method": "r²SCAN", "program": "dft", "energy_above_hull_meV_per_atom": 69, "magnetic_order": "none"}, "notes_on_the_results": {"notes": ["By Löwdin's projections, Ga's p orbital along the axis of Vzz holds 0.94 electrons, and the two across it 0.97 each on average. These counts move charge from anions to cations, so they compare only between sites with like neighbours, and to about 0.03 electron. In our tests an imbalance of under 0.2 electron followed the gradient poorly.", "At Mg, Ag1 and Ag2, a coarser mesh of k-points may change the gradient by up to a quarter, or by 0.04 × 10²¹ V/m² where it is small."]}, "run_times": {"this_property": ["r²SCAN single point with electric field gradients (7 atoms, 3,072 k-points): 12 s on 16 vCPUs (Intel Xeon).", "r²SCAN single point with electric field gradients (7 atoms, 1,452 k-points): 23 s on 4 vCPUs (AMD EPYC).", "r²SCAN single point (7 atoms, 640 k-points): 21 s on 4 vCPUs (Intel Xeon).", "Together these used 6.1 vCPU-minutes."]}}